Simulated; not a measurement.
{"formula": "Ba3PtAs", "space_group": "P2_1/c", "property": "electric field gradients and quadrupole couplings", "method": {"name": "r²SCAN+rVV10", "program": "dft", "known_error": "In our tests on 74 crystals, none a known magnet or with a U, 83 quadrupole couplings lay typically 10% from the measured ones, but small ones can be far off, and in four salts with nearly degenerate d orbitals Fe's Mössbauer splittings were mostly 1.6 to 3 times too large."}, "notes": ["The gradients are for atoms at rest. Vzz is the tensor's principal value of largest size. A coupling is the size of eQVzz/h, for the isotope's tabulated quadrupole moment Q (Stone, IAEA, INDC(NDS)-0833, 2021). A site's number counts its element's sites in the structure's order.", "Spin–orbit coupling is left out, which can move the gradients at and beside Pt. In our tests it moved some heavy elements' by next to nothing, and Bi's in Bi₂Se₃ by over half.", "The gradients are those of the magnetic state, whose order, uneven filling of the orbitals or slight distortion can give a site a gradient or an asymmetry that the structure's symmetry forbids. Where it makes a site's atoms differ, the largest is given. An NQR line leaves out the hyperfine field of that order, which would split it."], "caution": "Some of these results are doubtful; see the notes after them.", "values": {"sites": {"Ba1": {"Vzz_1e21_V_per_m2": -3.92, "asymmetry": 0.86, "isotope": "137Ba", "quadrupole_coupling_size_MHz": 22.4, "highest_NQR_line_MHz": 12.5}, "Ba2": {"Vzz_1e21_V_per_m2": 7.16, "asymmetry": 0.71, "isotope": "137Ba", "quadrupole_coupling_size_MHz": 40.8, "highest_NQR_line_MHz": 22.1}, "Ba3": {"Vzz_1e21_V_per_m2": -6.72, "asymmetry": 0.54, "isotope": "137Ba", "quadrupole_coupling_size_MHz": 38.4, "highest_NQR_line_MHz": 20.1}, "Pt": {"Vzz_1e21_V_per_m2": null}, "As": {"Vzz_1e21_V_per_m2": 2.25, "asymmetry": 0.45, "Vzz_axis": "towards a neighbouring Ba", "isotope": "75As", "quadrupole_coupling_size_MHz": 16.9, "highest_NQR_line_MHz": 8.74}}}, "structure": {"cell": {"a": 9.461, "b": 8.46, "c": 8.965, "beta": 99.06}, "sites": [["Ba", "4e", 0.0644, 0.0052, 0.2132], ["Ba", "4e", 0.2849, 0.128, 0.5908], ["Ba", "4e", 0.3679, 0.7025, 0.4829], ["Pt", "4e", 0.055, 0.6827, 0.0143], ["As", "4e", 0.4179, 0.0564, 0.269]], "relaxed_in": "r²SCAN+rVV10", "starting_structure": "a calculated one from the Alexandria database"}, "ground_state": {"method": "r²SCAN+rVV10", "program": "dft", "energy_above_hull_meV_per_atom": 43, "magnetic_order": "ferromagnetic", "kind_of_order_is_decided_in_this_method": false}, "notes_on_the_results": {"notes": ["In 10²¹ V/m², Vzz comes out as −9.23 (asymmetry 0.95) at Pt. That isn't given as a value, since it's what is left of large parts that cancel, on which our codes have disagreed.", "By Löwdin's projections, As's p orbital along the axis of Vzz holds 1.30 electrons, and the two across it 1.32 each on average. These counts move charge from anions to cations, so they compare only between sites with like neighbours, and to about 0.03 electron. In our tests an imbalance of under 0.2 electron followed the gradient poorly.", "At Ba1, Ba2 and Ba3, a coarser mesh of k-points may change the gradient by up to a quarter, or by 0.04 × 10²¹ V/m² where it is small.", "Where the asymmetry is near 1, Vzz's sign and axis say little.", "The remaining notes are on the crystal's structure and ground state.", "The magnetic order is undecided, since a rougher run with opposed spins, which are slight within the atomic spheres, ended near or below parallel spins and wasn't followed up. DFT often gives a metal weak moments that the real one lacks, so this one's may not be real."]}, "run_times": {"this_property": ["r²SCAN+rVV10 single point with electric field gradients, 2 runs (20 atoms, spin-polarised): 77 s (126 k-points) and 4.8 min (280 k-points) on 16 vCPUs.", "r²SCAN+rVV10 single point (20 atoms, 126 k-points, spin-polarised): 4.0 min on 16 vCPUs (Intel Xeon).", "Together these used 2.7 vCPU-hours."]}}